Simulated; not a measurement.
{"formula": "MgZnSe2", "space_group": "Pmn2_1", "property": "large polarons", "method": {"name": "r²SCAN+rVV10, by Fröhlich's model and Feynman's solution of it, from the band masses, the Born charges and the vibrations at Γ, with the response to a field in r²SCAN", "program": "dft", "known_error": "In our tests on six simple semiconductors and halides, the electrons' coupling lay within 20% of the value that follows from measurements in five (listed by Devreese, arXiv:cond-mat/0004497) and was half of it in CuCl (whose measured phonon we took from memory), and holes, edges of d or f bands and compounds of Pb, Bi or Po weren't tested."}, "notes": ["Spin–orbit coupling is left out. Where an edge is made of the levels of Se, other than s levels, it can change that carrier's mass severalfold, and the other values change with the mass.", "Masses are in electron masses, at the polar phonons' energy from each band edge, and α is the Fröhlich coupling. The model leaves out short-range forces, which can trap a carrier whatever its α.", "The remaining notes are on the crystal's structure and ground state.", "The gap in r²SCAN+rVV10 is typically 20 to 30% too narrow, by our tests."], "structure": {"cell": {"a": 4.079, "b": 7.131, "c": 6.657}, "sites": [["Mg", "2a", 0, 0.0864, 0], ["Zn", "2a", 0, 0.4209, 0.499], ["Se", "2a", 0, 0.0958, 0.6168], ["Se", "2a", 0, 0.4262, 0.129]], "relaxed_in": "r²SCAN+rVV10", "starting_structure": "a calculated one from the Alexandria database"}, "values": {"electron_frohlich_coupling": 0.546, "electron_polaron_binding_meV": 20, "electron_polaron_mass_m_e": 0.2, "hole_frohlich_coupling": 1.26, "hole_polaron_binding_meV": 46, "hole_polaron_mass_m_e": 1.3, "mean_longitudinal_polar_phonon_meV": 36}, "ground_state": {"method": "r²SCAN+rVV10", "program": "dft", "energy_above_hull_meV_per_atom": 27, "magnetic_order": "none"}, "notes_on_the_results": {"notes": ["ε∞ is 5.19 and ε₀ is 7.91, and 1/ε∞ − 1/ε₀, as a mean over directions, is 0.0664. The longitudinal polar modes that screen most lie between 27 and 42 meV.", "Electrons, at Γ: the conductivity mass is 0.18, and α uses ⟨√m⟩² = 0.17. Summed over the polar modes, α is 0.55, and with a mean phonon of 36 meV the length √(ħ/2mω) is 24.7 Å. The polaron is bound by 19.6 meV, and its mass is 0.20.", "Holes, at Γ: the conductivity mass is 1.0, and α uses ⟨√m⟩² = 0.93, over 2 bands. Summed over the polar modes, α is 1.26, and with a mean phonon of 36 meV the length √(ħ/2mω) is 10.7 Å. The polaron is bound by 45.7 meV, and its mass is 1.3. With the band's anisotropy, the coupling adds to the polaron's mass, to first order, as α = 1.49 would in a round band. By direction and band, the masses run from about 0.20 to 2.1 or more, so one mass stands for them only roughly.", "Each band within 0.12 eV of an edge is calculated out to 0.4 Å⁻¹ from it, and interpolated smoothly between the calculated directions. The conductivity mass is from the carriers' mean squared speed in those bands, by Boltzmann's weights. Their kT is set to two fifths of the phonons' energy, so that a parabolic band's current would be carried at that energy.", "For the coupling and the range of masses, a band is taken as a parabola in each direction, which understates α and the polaron's mass where it flattens further out. Where it doesn't reach the phonons' energy, the parabola is fitted where it comes nearest to that, and is rough. In the coupling, a split-off band counts by its Boltzmann factor at 300 K, or is left out if it's over 0.04 eV away and flat in some direction. A polaron's mass is the conductivity mass times the factor that Feynman's whole solution gives for the ellipsoid that best fits its band."]}, "run_times": {"this_property": ["r²SCAN+rVV10 finite-difference Γ-point phonons with their ground state (8 atoms, 90 k-points): 50 s on 16 vCPUs (AMD EPYC).", "r²SCAN DFPT permittivity and Born charges with their ground state (8 atoms, 90 k-points, further k-points of its own for the field's response): 33 s on 16 vCPUs (AMD EPYC).", "r²SCAN+rVV10 single point with band energies (8 atoms, 54 k-points, bands at 56 k-points): 15 s on 4 vCPUs (AMD EPYC).", "Together these used 23 vCPU-minutes."]}}